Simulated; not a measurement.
{"formula": "C16H20N8O8Zn", "space_group": "P-1", "property": "electric field gradients and quadrupole couplings", "method": {"name": "r²SCAN+rVV10", "program": "dft", "known_error": "In our tests on 74 crystals, 83 quadrupole couplings of various elements lay typically 10% from the measured ones, and within 25% four times in five, though small ones can be far off."}, "notes": ["The gradients are for atoms at rest. Vzz is the tensor's principal value of largest size. A coupling is the size of eQVzz/h, for the isotope's tabulated quadrupole moment Q (Stone, IAEA, INDC(NDS)-0833, 2021). A site's number counts its element's sites in the structure's order.", "Our tests had no ²H, and no ¹⁴N in a molecule. Where water or a CH₃, NH₃ or NH₄ group turns, a measured coupling is an average, and can be far smaller.", "The remaining notes are on the crystal's structure and ground state.", "In a crystal of molecules, the gap in r²SCAN+rVV10 was typically 35 to 45% narrower than by G₀W₀ in our tests."], "caution": "Some of these results are doubtful; see the notes after them.", "structure": {"cell": {"a": 7.596, "b": 7.894, "c": 9.64, "alpha": 94.2, "beta": 106.75, "gamma": 114.35}, "sites": [["Zn", "1a", 0, 0, 0], ["C", "2i", 0.0263, 0.2975, 0.282], ["C", "2i", 0.0254, 0.1162, 0.5754], ["C", "2i", 0.1507, 0.0689, 0.5051], ["C", "2i", 0.1817, 0.4699, 0.3684], ["C", "2i", 0.29, 0.3528, 0.2163], ["C", "2i", 0.365, 0.6654, 0.9675], ["C", "2i", 0.4022, 0.3232, 0.1279], ["C", "2i", 0.4495, 0.1809, 0.9524], ["O", "2i", 0.0589, 0.2573, 0.6655], ["O", "2i", 0.1249, 0.8369, 0.1318], ["O", "2i", 0.3369, 0.1543, 0.5166], ["O", "2i", 0.4827, 0.9246, 0.6702], ["N", "2i", 0.0956, 0.2247, 0.1883], ["N", "2i", 0.3048, 0.1755, 0.0122], ["N", "2i", 0.3476, 0.5025, 0.3252], ["N", "2i", 0.398, 0.5768, 0.8568], ["H", "2i", 0.0614, 0.7966, 0.207], ["H", "2i", 0.129, 0.7755, 0.7178], ["H", "2i", 0.1885, 0.5711, 0.4536], ["H", "2i", 0.216, 0.6148, 0.9792], ["H", "2i", 0.2713, 0.9187, 0.1901], ["H", "2i", 0.2864, 0.4564, 0.777], ["H", "2i", 0.4141, 0.0745, 0.8584], ["H", "2i", 0.4373, 1.0076, 0.6164], ["H", "2i", 0.4507, 0.1139, 0.3904], ["H", "2i", 0.4871, 0.6236, 0.371]], "relaxed_in": "r²SCAN+rVV10", "starting_structure": "a measured one from the Crystallography Open Database"}, "values": {"sites": {"Zn": {"Vzz_1e21_V_per_m2": 3.48, "asymmetry": 0.71, "isotope": "67Zn", "quadrupole_coupling_size_MHz": 10.3, "highest_NQR_line_MHz": 2.85}, "C1": {"Vzz_1e21_V_per_m2": -1.99, "asymmetry": 0.14}, "C2": {"Vzz_1e21_V_per_m2": 3.47, "asymmetry": 0.46}, "C3": {"Vzz_1e21_V_per_m2": 3.57, "asymmetry": 0.6}, "C4": {"Vzz_1e21_V_per_m2": -2.38, "asymmetry": 0.41}, "C5": {"Vzz_1e21_V_per_m2": -1.12, "asymmetry": 0.64}, "C6": {"Vzz_1e21_V_per_m2": -2.52, "asymmetry": 0.35}, "C7": {"Vzz_1e21_V_per_m2": -1.09, "asymmetry": 0.55}, "C8": {"Vzz_1e21_V_per_m2": -2.04, "asymmetry": 0.1}, "O1": {"Vzz_1e21_V_per_m2": -12.1, "asymmetry": 0.65, "isotope": "17O", "quadrupole_coupling_size_MHz": 7.5, "highest_NQR_line_MHz": 2.1}, "O2": {"Vzz_1e21_V_per_m2": -12.0, "asymmetry": 0.84, "isotope": "17O", "quadrupole_coupling_size_MHz": 7.46, "highest_NQR_line_MHz": 2.03}, "O3": {"Vzz_1e21_V_per_m2": -11.9, "asymmetry": 0.71, "isotope": "17O", "quadrupole_coupling_size_MHz": 7.4, "highest_NQR_line_MHz": 2.05}, "O4": {"Vzz_1e21_V_per_m2": -12.8, "asymmetry": 0.87, "isotope": "17O", "quadrupole_coupling_size_MHz": 7.94, "highest_NQR_line_MHz": 2.14}, "N1": {"Vzz_1e21_V_per_m2": -5.69, "asymmetry": 0.46, "Vzz_axis": "at 53° to its shortest bond (to C)", "isotope": "14N", "quadrupole_coupling_size_MHz": 2.81, "highest_NQR_line_MHz": 2.43}, "N2": {"Vzz_1e21_V_per_m2": -5.32, "asymmetry": 0.53, "Vzz_axis": "at 53° to its shortest bond (to C)", "isotope": "14N", "quadrupole_coupling_size_MHz": 2.63, "highest_NQR_line_MHz": 2.32}, "N3": {"Vzz_1e21_V_per_m2": -3.98, "asymmetry": 0.7, "Vzz_axis": "at 90° to the line to its nearest atom, an H", "isotope": "14N", "quadrupole_coupling_size_MHz": 1.97, "highest_NQR_line_MHz": 1.82}, "N4": {"Vzz_1e21_V_per_m2": -4.1, "asymmetry": 0.67, "Vzz_axis": "at 89° to the line to its nearest atom, an H", "isotope": "14N", "quadrupole_coupling_size_MHz": 2.03, "highest_NQR_line_MHz": 1.86}, "H1": {"Vzz_1e21_V_per_m2": 3.28, "asymmetry": 0.12, "isotope": "2H", "quadrupole_coupling_size_MHz": 0.226, "highest_NQR_line_MHz": 0.177}, "H2": {"Vzz_1e21_V_per_m2": 2.9, "asymmetry": 0.09, "isotope": "2H", "quadrupole_coupling_size_MHz": 0.201, "highest_NQR_line_MHz": 0.155}, "H3": {"Vzz_1e21_V_per_m2": 2.95, "asymmetry": 0.1, "isotope": "2H", "quadrupole_coupling_size_MHz": 0.204, "highest_NQR_line_MHz": 0.158}, "H4": {"Vzz_1e21_V_per_m2": 2.93, "asymmetry": 0.08, "isotope": "2H", "quadrupole_coupling_size_MHz": 0.202, "highest_NQR_line_MHz": 0.156}, "H5": {"Vzz_1e21_V_per_m2": 3.37, "asymmetry": 0.11, "isotope": "2H", "quadrupole_coupling_size_MHz": 0.233, "highest_NQR_line_MHz": 0.181}, "H6": {"Vzz_1e21_V_per_m2": 2.62, "asymmetry": 0.18, "isotope": "2H", "quadrupole_coupling_size_MHz": 0.181, "highest_NQR_line_MHz": 0.144}, "H7": {"Vzz_1e21_V_per_m2": 2.95, "asymmetry": 0.09, "isotope": "2H", "quadrupole_coupling_size_MHz": 0.204, "highest_NQR_line_MHz": 0.158}, "H8": {"Vzz_1e21_V_per_m2": 3.74, "asymmetry": 0.12, "isotope": "2H", "quadrupole_coupling_size_MHz": 0.258, "highest_NQR_line_MHz": 0.201}, "H9": {"Vzz_1e21_V_per_m2": 3.45, "asymmetry": 0.11, "isotope": "2H", "quadrupole_coupling_size_MHz": 0.238, "highest_NQR_line_MHz": 0.186}, "H10": {"Vzz_1e21_V_per_m2": 2.65, "asymmetry": 0.16, "isotope": "2H", "quadrupole_coupling_size_MHz": 0.183, "highest_NQR_line_MHz": 0.145}}}, "ground_state": {"method": "r²SCAN+rVV10", "program": "dft", "energy_above_hull_meV_per_atom": 180, "magnetic_order": "none"}, "notes_on_the_results": {"notes": ["By Löwdin's projections, N1's p orbital along the axis of Vzz holds 1.56 electrons, and the two across it 1.22 each on average; N2's p orbital along the axis of Vzz holds 1.56 electrons, and the two across it 1.23 each on average; N4's p orbital along the axis of Vzz holds 1.48 electrons, and the two across it 1.25 each on average. These counts move charge from anions to cations, so they compare only between sites with like neighbours, and to about 0.03 electron. In our tests such counts followed large changes of a gradient, but not always those of about 10%.", "Where the asymmetry is near 1, Vzz's sign and axis say little."]}, "run_times": {"this_property": ["r²SCAN+rVV10 single point with electric field gradients (53 atoms, 90 k-points): 60 s on 16 vCPUs (Intel Xeon).", "r²SCAN+rVV10 single point (53 atoms, 90 k-points): 65 s on 16 vCPUs (Intel Xeon).", "Together these used 33 vCPU-minutes."]}}